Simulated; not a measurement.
{"formula": "RbNaTl2I4", "space_group": "P2/m", "property": "refractive index and optical absorption", "method": {"name": "r²SCAN+rVV10 by independent particles, moved to HSE06's gap, without excitons, local fields, phonons or spin–orbit coupling", "program": "dft", "known_error": "In our tests on 54 crystals with direct gaps over 1.2 eV, it missed the refractive index measured below the gap by 3% on average, while Abbe numbers were about a quarter too high, and absorption near the edge was often only half the measured."}, "notes": ["If p, d or f levels of Tl and I form a band edge, spin–orbit coupling mixes them, which can brighten a weak or forbidden transition, though not one that parity forbids, and can shrink the spread between polarisations.", "The onsets share the error of HSE06's gap. In our tests on ten halides of Tl or Pb, HSE06 without spin–orbit coupling missed the measured gap by 0.3 eV on average, either way.", "In our tests on five halides of Tl or Pb, HSE06's gap with the coupling was 0.4 to 1.0 eV narrower than the measured one.", "Coordinates of k are in the reciprocal axes of the conventional cell.", "The remaining notes are on the crystal's structure and ground state.", "Without spin–orbit coupling, the gap in r²SCAN+rVV10 of a halide of Tl or Pb is typically about 10% too narrow.", "With spin–orbit coupling a gap in r²SCAN+rVV10 is usually too narrow, so it needn't be nearer the real one than the gap without."], "caution": "Some of these results are doubtful; see the notes after them.", "values": {"refractive_index_at_long_wavelengths": 2.05, "electronic_permittivity": 4.19, "refractive_index_at_589_nm": 2.14, "refractive_index_at_589_nm_by_polarisation": {"along b": 2.13, "at 11° from a": 2.14, "at 30° from c": 2.15}, "birefringence_at_long_wavelengths": 0.015, "birefringence_at_589_nm": 0.018, "abbe_number": 15, "onset_of_direct_absorption_at_1_per_μm_eV": 3.86, "onset_above_band_gap_eV": 0.4, "onset_of_direct_absorption_at_10_per_μm_eV": 4.47, "direct_absorption_at_589_nm_per_μm": 0, "efficiency_of_an_ideal_solar_cell_0.5_μm_thick_by_direct_absorption_percent": 0.6}, "structure": {"cell": {"a": 8.498, "b": 4.867, "c": 8.533, "beta": 109.01}, "sites": [["Rb", "1a", 0, 0, 0], ["Na", "1e", 0.5, 0.5, 0], ["Tl", "1f", 0, 0.5, 0.5], ["Tl", "1g", 0.5, 0, 0.5], ["I", "2m", 0.2696, 0, 0.7631], ["I", "2n", 0.2663, 0.5, 0.2471]], "relaxed_in": "r²SCAN+rVV10", "starting_structure": "a calculated one from the Alexandria database"}, "ground_state": {"method": "r²SCAN+rVV10", "program": "dft", "energy_above_hull_meV_per_atom": 37, "magnetic_order": "none"}, "notes_on_the_results": {"notes": ["Every transition is moved up by 0.37 eV, which makes the least direct gap 3.45 eV, as in HSE06. That is also its band gap.", "The transition across r²SCAN+rVV10's least direct gap, at the zone-boundary point k = (0, 0, 0.5), is weak: its Kane energy 2|p|²/m is 0.83 eV, as a mean over polarisations. The first transition at that point whose mean Kane energy is 1 eV or more lies 0.85 eV higher.", "Direct absorption that is under 1 per μm, but can still matter in a thick piece, begins at the least direct gap of 3.45 eV.", "Some polarisation reaches 1 per μm at 3.53 eV, and at 4.00 eV all of them do, a spread of 0.47 eV. The first polarisation lies nearly perpendicular to the ab plane and the last perpendicular to the bc plane, 77° apart.", "Up to 10 eV, the mean ε₂, smoothed by 0.1 eV, has peaks of 9.8 at 5.4 eV and 3.2 at 8.8 eV.", "Spin–orbit coupling, which is left out, narrows the least direct gap by 0.35 eV, and may move the onsets by as much. A solar cell's efficiency could be far from this one."]}, "run_times": {"this_property": ["HSE06 single point with band energies (8 atoms, 16 k-points, bands at 1 k-point): 13 s on 16 vCPUs (Intel Xeon).", "r²SCAN+rVV10 single point with independent-particle optics (8 atoms, 54 k-points, 112 bands, k·p interpolation between the k-points): 1.9 min on 4 vCPUs (Intel Xeon).", "r²SCAN+rVV10 single point with independent-particle optics (8 atoms, 54 k-points, 1 k-point for the optics, 22 empty bands): 54 s on 4 vCPUs (Intel Xeon).", "Together these used 15 vCPU-minutes."]}}